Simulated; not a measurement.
{"material": "amorphous Hf₀.₇Ga₀.₃O₁.₈₅ on InGaP₂", "family": "amorphous insulators on silicon, germanium and other cubic channels", "design": {"channel": "InGaP2", "host": "Hf", "guest": "Ga", "share": 0.3, "nitrogen": 0}, "what": "one cell of amorphous Hf₀.₇Ga₀.₃O₁.₈₅", "formula": "Ga12Hf28O74", "method": "Quenched from the melt with the learned potential PET-MAD, which also gave the vibrations, and relaxed with its cell in r²SCAN (our DFT code). The gap with vibrations is from one snapshot, so its difference from the gap at rest is noisy. A gap is at Γ. It passes over one filled level for every 20 anions, and up to as many empty ones that are spread over fewer than ten atoms. The optical permittivity is from r²SCAN in VASP.", "check_against_measurements": {"summary": "This method failed its check, against internal photoemission from one group on 12 channels and photoemission from seven groups on silicon. Between channels, a change in the insulator's conduction edge over the channel's valence edge was 0.68 eV off (root mean square), where 0.5 was allowed and predicting no change gives 0.70. A change of insulator was 0.69 eV off for electrons, against 0.64, and 0.87 for holes, against 0.92. Without silica, both were about twice as far off as predicting no change. Against internal photoemission, the conduction edges of insulators other than silica lay 0.5 eV too low on silicon, on average, and 0.5 eV too high on germanium. Barriers for holes were 0.7 eV too high on average, and Al₂O₃'s and HfO₂'s on silicon 0.9 to 2.3 eV too high. Nine of the alloy channels weren't compared, SiGe among them. The channel's gap, which the barrier for electrons subtracts, is unchecked, as are the density, the permittivity and the bonds.", "properties": {}}, "caveats": ["By our own rule, a cell is partly crystallised if its cations' strongest Bragg peak is over half a perfect crystal's. Glassy ones have 0.15 to 0.4 of it, and some lie between.", "The hybrid's gaps of these glasses can miss those of real films by about 2 eV either way. Silica's is 9.9 eV against a measured 8.9 (Afanas'ev and Stesmans, 2000)."], "quench_ps": 13.8, "partly_crystallised": false, "density_g_cm3": 7.295, "optical_permittivity_zz": 3.562, "gap_ev": {"r2scan": 4.133, "hse06": 5.204, "dielectric_dependent_pbe0": 6.25, "dielectric_dependent_pbe0_with_vibrations": 5.976}, "cations": {"Ga": {"anions_around": 4.25, "median_bond_angstrom": 1.871}, "Hf": {"anions_around": 6.286, "median_bond_angstrom": 2.099}}, "largest_force_left_ev_angstrom": 0.022, "structure_from_learned_potential": {"lattice_angstrom": [[11.724, 0.0, 0.0], [0.0, 11.724, 0.0], [0.0, 0.0, 11.724]], "sites_fractional": [["O", 0.5322, 0.8162, 0.3028], ["Ga", 0.7013, 0.7971, 0.0513], ["O", 0.4064, 0.7161, 0.0128], ["O", 0.206, 0.1232, 0.8418], ["Hf", 0.6875, 0.8322, 0.3622], ["O", 0.6582, 0.6385, 0.0825], ["Hf", 0.6426, 0.99, 0.891], ["O", 0.0385, 0.7001, 0.3282], ["Hf", 0.0217, 0.6373, 0.9985], ["O", 0.1255, 0.1647, 0.5059], ["O", 0.7575, 0.8521, 0.1839], ["Hf", 0.2895, 0.5273, 0.5242], ["O", 0.9958, 0.0558, 0.7379], ["Hf", 0.1869, 0.6251, 0.2621], ["O", 0.5452, 0.2223, 0.3672], ["O", 0.7602, 0.6779, 0.314], ["Hf", 0.8469, 0.4037, 0.5933], ["Hf", 0.7387, 0.1907, 0.7342], ["O", 0.882, 0.4993, 0.2995], ["Hf", 0.8765, 0.3225, 0.3231], ["O", 0.6737, 0.4449, 0.2364], ["O", 0.3174, 0.3805, 0.4133], ["O", 0.6715, 0.7743, 0.5172], ["O", 0.1713, 0.7198, 0.9753], ["O", 0.6853, 0.063, 0.0357], ["Hf", 0.2007, 0.7285, 0.7994], ["O", 0.7153, 0.0099, 0.3872], ["O", 0.0543, 0.3124, 0.2775], ["Hf", 0.5293, 0.2916, 0.9448], ["O", 0.404, 0.1889, 0.9753], ["O", 0.571, 0.8558, 0.9906], ["Hf", 0.8801, 0.0313, 0.3275], ["O", 0.6, 0.8441, 0.7577], ["O", 0.5386, 0.5788, 0.3858], ["O", 0.1412, 0.5109, 0.3964], ["O", 0.8992, 0.0679, 0.1603], ["O", 0.7486, 0.364, 0.4467], ["Ga", 0.7004, 0.7662, 0.6687], ["Hf", 0.7012, 0.5378, 0.3849], ["O", 0.2829, 0.4431, 0.8211], ["O", 0.2948, 0.8671, 0.8701], ["Hf", 0.3218, 0.0457, 0.9289], ["Hf", 0.047, 0.1567, 0.8746], ["O", 0.9765, 0.3844, 0.4706], ["Ga", 0.6057, 0.2988, 0.2293], ["Ga", 0.2767, 0.802, 0.0599], ["Hf", 0.134, 0.4497, 0.739], ["O", 0.849, 0.8187, 0.6884], ["O", 0.7758, 0.3808, 0.7542], ["O", 0.3508, 0.5577, 0.212], ["O", 0.2314, 0.3615, 0.0961], ["Ga", 0.6807, 0.5157, 0.8197], ["O", 0.4302, 0.5044, 0.6098], ["O", 0.5543, 0.4078, 0.8104], ["Hf", 0.7925, 0.1788, 0.0772], ["Ga", 0.1813, 0.0533, 0.3936], ["O", 0.761, 0.4701, 0.9506], ["O", 0.8846, 0.6454, 0.1113], ["O", 0.9467, 0.9742, 0.5029], ["Ga", 0.8868, 0.3772, 0.884], ["Ga", 0.3953, 0.2623, 0.3454], ["O", 0.743, 0.2079, 0.2692], ["Hf", 0.9767, 0.5663, 0.4326], ["Hf", 0.1527, 0.3207, 0.4257], ["O", 0.1844, 0.9158, 0.4633], ["O", 0.3702, 0.688, 0.7687], ["O", 0.8188, 0.5587, 0.5138], ["O", 0.2741, 0.765, 0.2135], ["O", 0.9028, 0.1728, 0.4187], ["O", 0.669, 0.1705, 0.5862], ["O", 0.6116, 0.1773, 0.8463], ["O", 0.0013, 0.9992, 0.9486], ["Hf", 0.789, 0.5055, 0.1173], ["Ga", 0.8932, 0.7673, 0.2136], ["O", 0.2037, 0.601, 0.6542], ["O", 0.0658, 0.8109, 0.7413], ["O", 0.556, 0.6212, 0.8606], ["O", 0.4474, 0.317, 0.2069], ["O", 0.9269, 0.7299, 0.8871], ["Hf", 0.9831, 0.1162, 0.5802], ["O", 0.9763, 0.4619, 0.9904], ["Ga", 0.5199, 0.6065, 0.0165], ["Ga", 0.6727, 0.1586, 0.433], ["O", 0.891, 0.8567, 0.3478], ["Hf", 0.0599, 0.9907, 0.1112], ["O", 0.0339, 0.325, 0.8166], ["Hf", 0.0366, 0.837, 0.452], ["O", 0.4678, 0.9893, 0.8586], ["O", 0.8845, 0.2386, 0.6408], ["O", 0.2347, 0.9639, 0.0655], ["O", 0.1028, 0.5503, 0.1404], ["Hf", 0.91, 0.9067, 0.8262], ["O", 0.4665, 0.4569, 0.015], ["O", 0.014, 0.8308, 0.125], ["Hf", 0.9427, 0.6718, 0.7192], ["O", 0.1833, 0.3881, 0.5867], ["O", 0.7586, 0.6216, 0.7302], ["O", 0.7777, 0.8763, 0.9329], ["O", 0.871, 0.3404, 0.1423], ["Hf", 0.4333, 0.682, 0.3084], ["O", 0.7768, 0.0314, 0.7803], ["O", 0.0641, 0.1954, 0.0449], ["Ga", 0.3633, 0.4252, 0.1305], ["O", 0.0012, 0.7006, 0.5465], ["O", 0.0797, 0.594, 0.8301], ["Hf", 0.4646, 0.8062, 0.859], ["O", 0.6437, 0.2829, 0.0726], ["O", 0.2653, 0.1759, 0.3445], ["O", 0.0655, 0.016, 0.2903], ["Hf", 0.0701, 0.3565, 0.1093], ["O", 0.3057, 0.6628, 0.4167], ["O", 0.8547, 0.2228, 0.9165], ["Hf", 0.4227, 0.5202, 0.7732], ["O", 0.9701, 0.5017, 0.6668]]}, "structure_after_r2scan": {"lattice_angstrom": [[11.805, 0.102, -0.016], [0.102, 11.405, -0.0], [-0.016, -0.0, 11.868]], "sites_fractional": [["O", 0.526, 0.8233, 0.3113], ["Ga", 0.6969, 0.7999, 0.0537], ["O", 0.4008, 0.7202, 0.0087], ["O", 0.2077, 0.1288, 0.8397], ["Hf", 0.6824, 0.8365, 0.3647], ["O", 0.651, 0.6387, 0.0863], ["Hf", 0.641, 0.9912, 0.891], ["O", 0.0383, 0.6996, 0.3248], ["Hf", 0.024, 0.6388, 0.9968], ["O", 0.1267, 0.1602, 0.5047], ["O", 0.7527, 0.8575, 0.1841], ["Hf", 0.2908, 0.5253, 0.525], ["O", 0.9966, 0.0557, 0.7379], ["Hf", 0.1866, 0.6234, 0.2637], ["O", 0.5508, 0.2219, 0.368], ["O", 0.7378, 0.6744, 0.3119], ["Hf", 0.8503, 0.4028, 0.595], ["Hf", 0.7388, 0.1948, 0.7405], ["O", 0.8771, 0.5016, 0.3011], ["Hf", 0.8798, 0.3214, 0.319], ["O", 0.6725, 0.4405, 0.2434], ["O", 0.3188, 0.3787, 0.4111], ["O", 0.6707, 0.777, 0.5178], ["O", 0.1722, 0.7227, 0.9717], ["O", 0.6872, 0.0641, 0.0354], ["Hf", 0.2017, 0.7318, 0.7972], ["O", 0.7145, 0.0212, 0.3973], ["O", 0.055, 0.3122, 0.2768], ["Hf", 0.5308, 0.2926, 0.9495], ["O", 0.4051, 0.1921, 0.9783], ["O", 0.5676, 0.8555, 0.9881], ["Hf", 0.8708, 0.0361, 0.3247], ["O", 0.5996, 0.8462, 0.757], ["O", 0.5285, 0.5755, 0.3945], ["O", 0.1401, 0.5092, 0.3962], ["O", 0.9034, 0.066, 0.1586], ["O", 0.7479, 0.344, 0.449], ["Ga", 0.7015, 0.7685, 0.6677], ["Hf", 0.6908, 0.5354, 0.3892], ["O", 0.2878, 0.4371, 0.816], ["O", 0.2933, 0.8737, 0.8593], ["Hf", 0.3214, 0.0491, 0.9285], ["Hf", 0.0484, 0.154, 0.8728], ["O", 0.9762, 0.3833, 0.47], ["Ga", 0.6094, 0.2906, 0.2297], ["Ga", 0.2734, 0.8012, 0.0634], ["Hf", 0.1384, 0.4469, 0.7366], ["O", 0.848, 0.8211, 0.6894], ["O", 0.7828, 0.3816, 0.7571], ["O", 0.354, 0.5577, 0.214], ["O", 0.2339, 0.3561, 0.1054], ["Ga", 0.6846, 0.5196, 0.8248], ["O", 0.43, 0.4991, 0.6112], ["O", 0.5608, 0.4075, 0.8147], ["Hf", 0.7953, 0.179, 0.0754], ["Ga", 0.1828, 0.0481, 0.3922], ["O", 0.7698, 0.4768, 0.9536], ["O", 0.8832, 0.6469, 0.1106], ["O", 0.9397, 0.9703, 0.5022], ["Ga", 0.8921, 0.3803, 0.886], ["Ga", 0.3989, 0.2576, 0.344], ["O", 0.7546, 0.2025, 0.2566], ["Hf", 0.974, 0.5651, 0.4306], ["Hf", 0.1549, 0.3181, 0.4239], ["O", 0.1828, 0.9108, 0.4675], ["O", 0.3709, 0.6866, 0.767], ["O", 0.8135, 0.5534, 0.5102], ["O", 0.2709, 0.7677, 0.2154], ["O", 0.9143, 0.1726, 0.4138], ["O", 0.6532, 0.1763, 0.6037], ["O", 0.6139, 0.1771, 0.8514], ["O", 0.0024, 0.9957, 0.9485], ["Hf", 0.7819, 0.5101, 0.1242], ["Ga", 0.8945, 0.7785, 0.2033], ["O", 0.203, 0.6023, 0.652], ["O", 0.064, 0.8121, 0.7394], ["O", 0.5557, 0.6238, 0.8638], ["O", 0.4514, 0.3094, 0.2061], ["O", 0.9275, 0.7275, 0.8842], ["Hf", 0.9855, 0.1105, 0.5786], ["O", 0.9913, 0.459, 0.9837], ["Ga", 0.5155, 0.61, 0.0168], ["Ga", 0.6735, 0.1765, 0.4542], ["O", 0.885, 0.8553, 0.3427], ["Hf", 0.0623, 0.9968, 0.1109], ["O", 0.0334, 0.3225, 0.8079], ["Hf", 0.0353, 0.8382, 0.4434], ["O", 0.467, 0.9945, 0.8579], ["O", 0.8755, 0.2295, 0.6314], ["O", 0.2357, 0.9661, 0.0631], ["O", 0.1043, 0.551, 0.1405], ["Hf", 0.9069, 0.9064, 0.8298], ["O", 0.4628, 0.4577, 0.0157], ["O", 0.0172, 0.8292, 0.1177], ["Hf", 0.9478, 0.6739, 0.7147], ["O", 0.1856, 0.3852, 0.5839], ["O", 0.7587, 0.6199, 0.7274], ["O", 0.7757, 0.8726, 0.9358], ["O", 0.8755, 0.3468, 0.139], ["Hf", 0.4292, 0.6853, 0.314], ["O", 0.7769, 0.0309, 0.7846], ["O", 0.0696, 0.1898, 0.045], ["Ga", 0.3654, 0.4216, 0.1326], ["O", 0.9951, 0.703, 0.541], ["O", 0.0844, 0.5934, 0.8279], ["Hf", 0.4632, 0.8088, 0.855], ["O", 0.6476, 0.2903, 0.0732], ["O", 0.2681, 0.1712, 0.3448], ["O", 0.0662, 0.0041, 0.2919], ["Hf", 0.0733, 0.3569, 0.1106], ["O", 0.3009, 0.6639, 0.4171], ["O", 0.8607, 0.2224, 0.9176], ["Hf", 0.4254, 0.5166, 0.7723], ["O", 0.9741, 0.5012, 0.6615]]}, "run_times": ["r²SCAN and HSE06 on the channel's crystal in our DFT code (8 atoms): 85 s on 16 vCPUs (Intel Xeon).", "melt, quench and vibrations of the glass with PET-MAD, 6 runs (114 atoms): 1,248 to 3,515 s each on 4 vCPUs (AMD EPYC, Intel Xeon).", "r²SCAN relaxation of the glass in our DFT code, 6 runs (114 atoms): 141 to 385 s each on 16 vCPUs (AMD EPYC).", "levels of the glass in our DFT code, once with HSE06 and twice with dielectric-dependent PBE0, 6 runs (114 atoms): 635 to 1,113 s each on 16 vCPUs (AMD EPYC, Intel Xeon).", "melt and quench of the insulator on the channel with PET-MAD, 10 runs (234 atoms): 685 to 1,443 s each on 16 vCPUs (AMD EPYC, Intel Xeon).", "r²SCAN relaxation of the stack in our DFT code, 10 runs (234 atoms): 207 to 886 s each on 16 vCPUs (AMD EPYC, Intel Xeon)."]}